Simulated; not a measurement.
{"formula": "Ba4Zn3F14", "space_group": "P-62m", "property": "piezoelectric response", "method": {"name": "r²SCAN, from the Berry phases and stresses of strained cells, the Born charges and the vibrations at Γ, at 0 K", "program": "dft", "known_error": "In our tests of r²SCAN on three crystals like wurtzite, d₃₃ was 2 to 20% from the measured one, and a soft crystal's coefficients, or those whose electrons' and atoms' parts largely cancel, can be much further off."}, "notes": ["The coefficients are the independent ones of one domain, in Voigt's notation, with x along a and y in the plane of a and b. e is for a held strain, and d for a free crystal. Both change sign in the inverted crystal.", "The remaining notes are on the crystal's structure and ground state.", "The gap of a halide in r²SCAN is typically 25 to 35% too narrow, by our tests."], "values": {"largest_longitudinal_e_C_per_m2": 0.32, "largest_longitudinal_d_pC_per_N": 5.7, "largest_shear_d_pC_per_N": 11.4, "size_of_hydrostatic_d_pC_per_N": 0.0, "largest_longitudinal_g_mV_m_per_N": 53.1, "largest_thickness_coupling_k2_percent": 0.9, "largest_shear_thickness_coupling_k2_percent": 3.4, "largest_clamped_film_e31f_C_per_m2": 0.47, "largest_harvesting_figure_GPa": 2.1, "e_C_per_m2": {"e11": -0.32}, "d_pC_per_N": {"d11": -5.7}, "elastic_constants_GPa": {"C11": 107, "C12": 51.1, "C13": 55.0, "C33": 98.8, "C44": 28.7}}, "structure": {"cell": {"a": 7.09, "c": 7.428}, "sites": [["Ba", "2c", "1/3", "2/3", 0], ["Ba", "2e", 0, 0, 0.2431], ["Zn", "3g", 0.4729, 0, 0.5], ["F", "2d", "1/3", "2/3", 0.5], ["F", "3f", 0.73, 0, 0], ["F", "3g", 0.7503, 0, 0.5], ["F", "6i", 0.3947, 0, 0.2477]], "relaxed_in": "r²SCAN", "starting_structure": "a guess, made by putting other elements into another crystal's structure, and relaxing or resizing it with learned potentials"}, "ground_state": {"method": "r²SCAN", "program": "dft", "energy_above_hull_meV_per_atom": 16, "magnetic_order": "none"}, "notes_on_the_results": {"notes": ["The longitudinal e is largest in size along a, at −0.32 C/m². Of that, +0.02 comes from the electrons with the atoms held, and −0.34 from the atoms' shifts.", "A plate's most nearly longitudinal thickness vibration has a coupling k² of up to 0.9%, with the plate's normal along a. Along it, the static permittivity with the cell held is 11.7, and the stiffness against stretching is 107 GPa. A shear thickness vibration's k² is up to 3.4%, with the normal along the lattice's [1 −1 0]. Its motion is along (x, y, z) = (0.50, 0.87, 0.00), with an e of 0.32 C/m² in size and a stiffness at zero field of 27.7 GPa. The static permittivity along that normal is 11.7.", "In a film that its substrate holds in the plane, the transverse coefficient e₃₁,f, which is the charge on its faces for a stretch in the plane, is up to 0.47 C/m² in size, with the film's normal along a. With that normal, e₃₁,f is +0.47 C/m² for a stretch along (x, y, z) = (0.00, 1.00, 0.00), against +0.16 for one across that. Of the +0.47, −0.03 comes from the electrons with the atoms held, and +0.50 from the atoms' shifts. The harvesting figure e₃₁,f²/ε is up to 2.1 GPa, with the normal along a, where the film's relative permittivity is 11.8.", "In size, the largest longitudinal d is 5.7 pC/N, along a. The largest voltage coefficient g of a plate with electrodes on its faces, which is d over the free crystal's permittivity, both along its normal, is 53.1 mV m/N, along a. The largest shear coefficient of any cut is 11.4 pC/N in size, with the field along the lattice's [1 −1 0], and the shear in a plane that contains the field. The crystal isn't polar, so an equal pressure on all sides gives no polarisation."]}, "run_times": {"this_property": ["r²SCAN DFPT Γ-point phonons, permittivity and Born charges with their ground state (21 atoms, 48 k-points, further k-points of its own for the field's response): 54 s on 16 vCPUs (AMD EPYC).", "r²SCAN single point with Berry-phase polarisation, 5 runs (21 atoms, 4×4×4 k-mesh): 17 to 29 s each on 4 vCPUs (AMD EPYC), summing to 1.7 min.", "Together these used 21 vCPU-minutes."]}}